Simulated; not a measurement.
{"film": "organosilicate glass (SiCOH) with one methyl group to three Si", "gas": "NO", "method": "Plane-wave PAW DFT in VASP 6.6.1, at Γ, in fixed periodic cells with one neutral molecule or atom of the gas. The learned potential PET-MAD-S 1.6, with D3, proposed the sites and paths, and chose the optimiser's steps. It knows no spin, so it was shown N₂ in place of NO. The search can therefore miss places where NO takes an electron from the film or reacts with it. Any structure here was then relaxed on r²SCAN+rVV10's own forces, with a cutoff of 400 eV and VASP's standard PAW datasets for most non-metals. Those settings also gave the vibrations, and leave multiple bonds such as N₂'s about 1% too long. Energies are single points at those structures, with more accurate datasets and a cutoff of 600 eV, in r²SCAN+rVV10, rev-vdW-DF2, PBE0-D3(BJ) and r²SCAN. The last lacks long-range dispersion, and any of them may prefer another site or path than the first's. NO is held in its doublet, and DFT tried it both ways round at each proposed place. Energies have no zero-point or thermal term, unless they say so.", "cells": "The film is modelled by 5 periodic cells, with no surface, which were chosen from 12 for a low energy and a wide gap. Each was built from chosen groups, with no dangling bond, by Wooten, Winer and Weaire's bond switching on our own rough springs, at a chosen 1.72 g/cm³, so its chemistry is assumed, and a deposited film has more defects. The learned potential PET-MAD-S 1.6 then relaxed each, with or without a brief anneal, and kept whichever of 60 or more local disturbances lowered it, and r²SCAN+rVV10 relaxed it to zero stress. This case tried 5 of them, with their atoms relaxed again in VASP.", "check_against_measurements": "This case has no verdict of its own. r²SCAN+rVV10's medians, with zero-point energy, were compared with measurements by marks that were set beforehand. For He, Ne, H₂, O₂, Ar and N₂ in plain, melt-quenched amorphous SiO₂ they're 0.07 eV from silica glass's heats of solution on average, and five bind too strongly. That passes the mark of 0.1 eV, but is 64% of their mean size, so it shows little more than that they're small. SiO₂ of ordinary density that was built by bond switching does the same.", "known_errors": "These are in r²SCAN+rVV10, with percentages of the values' mean size. A case's cells scatter by 0.12 eV (33%) on average, as a standard deviation, so a median of five is itself rough. In cells of 22 films, nearly all of light elements, eight k-points, relaxing at the final settings, or single points in a second code (our DFT code) each moved the value by at most 0.006 eV (under 2%) on average, as did eight copies of the cell with one molecule, in the learned potential. A harder search from another seed found a site more than 0.05 eV lower in 1 of 30 cells, by 0.38 eV (57% of that one).", "film_alone": {"atoms_in_a_cell": {"Si": 30, "C": 10, "O": 55, "H": 30}, "density_g_per_cm3": 1.81, "median_gap_at_Γ_eV": {"r²SCAN+rVV10": 6.2, "rev-vdW-DF2": 5.37, "PBE0-D3(BJ)": 8.0, "r²SCAN": 6.34}}, "definitions": "A cell's energy of solution is that of moving one molecule or atom from the vacuum to the lowest site found in that cell, and is negative where it binds. The gas has to stay whole, with no new covalent bond, though it may bind to a metal's ion, and H₂O, NH₃, HF and H₂ to any cation. The potential relaxed it from dozens of starts in each cell, and r²SCAN+rVV10 from the lowest few of those. A real film also has rare sites that cells so small lack, which could hold the first of a gas more tightly. The gas's vibrations are harmonic, with the film held. One whose force constant is negative or under 0.05 eV/Å² is listed as soft, and is raised to that wherever it's used. The film's strain energy is that of its atoms as they stand, with the gas taken away, minus the relaxed film's. Two of the film's atoms count as bonded up to 0.33 Å beyond their covalent radii's sum, but not a metal to a metal, Si or Ge, nor two cations that only share an edge. A bond is listed as broken or made only if their distance also changes by more than 0.5 Å.", "cells_with_a_value": 5, "doubts": ["Some of these results are doubtful; see the notes after them."], "free_gas_in_r²SCAN+rVV10": {"bonds_Å": [1.165], "wavenumbers_per_cm": [1990]}, "median_energy_of_solution_eV": {"r²SCAN+rVV10": -0.29, "rev-vdW-DF2": -0.26, "PBE0-D3(BJ)": -0.24, "r²SCAN": -0.11}, "methods_with_dispersion_agree": {"on_the_sign": true, "spread_eV": 0.05, "as_a_percent_of_r²SCAN+rVV10's": 17}, "r²SCAN+rVV10's_median_with_the_gas's_zero-point_energy_eV": -0.27, "by_cell": {"cell 1": {"energy_above_the_free_gas_eV": {"r²SCAN+rVV10": -0.29, "rev-vdW-DF2": -0.25, "PBE0-D3(BJ)": -0.23, "r²SCAN": -0.09}, "r²SCAN+rVV10": {"zero-point_energy_above_the_free_gas's_eV": 0.03, "gas's_wavenumbers_per_cm": [50, 60, 80, 100, 160, 1980], "gas's_bonds_Å": [1.166], "nearest_contacts_Å": "O···H 2.53, O···H 2.62, N···H 2.79, N···O 2.85, N···H 2.87, N···O 2.97", "gas's_Bader_charge": -0.02, "gas's_share_of_its_free_spin": 0.99, "from_its_centre_to_the_untouched_film's_nearest_atom_Å": 2.81, "film's_largest_move_Å": "H 0.17", "film's_strain_energy_eV": 0.01, "film's_bonds_changed": "none", "gas's_atoms_from_its_centre_Å": "N 0.23 -0.20 0.54; O -0.20 0.17 -0.48", "film's_atoms_within_4_Å_of_that_centre": "H 1.15 2.25 -1.36; H -2.54 0.58 -1.37; H 2.94 -0.75 0.16; O 0.76 -2.97 0.15; O -2.43 1.07 1.65; H 2.53 1.03 1.75; O -1.83 -2.59 0.71; O -0.28 1.25 3.09; Si 2.14 -2.88 1.03; C -3.45 1.05 -1.01; Si -0.69 -3.67 0.35; C 3.33 -1.77 0.19; O 1.77 -2.33 2.49; Si -1.90 1.17 3.16; Si -3.74 0.67 0.76; O -1.60 -1.16 -3.39; C 1.58 3.22 -1.59; C 2.50 1.64 2.66"}}, "cell 2": {"energy_above_the_free_gas_eV": {"r²SCAN+rVV10": -0.29, "rev-vdW-DF2": -0.27, "PBE0-D3(BJ)": -0.24, "r²SCAN": -0.11}, "r²SCAN+rVV10": {"zero-point_energy_above_the_free_gas's_eV": 0.02, "gas's_wavenumbers_per_cm": ["soft", 50, 70, 80, 140, 1980], "gas's_bonds_Å": [1.166], "nearest_contacts_Å": "O···H 2.70, O···H 2.85, N···O 2.88, N···O 3.06, N···H 3.08, O···H 3.17", "gas's_Bader_charge": -0.02, "gas's_share_of_its_free_spin": 0.99, "from_its_centre_to_the_untouched_film's_nearest_atom_Å": 2.82, "film's_largest_move_Å": "H 0.10", "film's_strain_energy_eV": 0.01, "film's_bonds_changed": "none", "gas's_atoms_from_its_centre_Å": "N -0.44 -0.43 0.10; O 0.39 0.37 -0.09", "film's_atoms_within_4_Å_of_that_centre": "H -0.78 2.20 -1.70; H 1.16 -0.87 2.68; H 2.47 -0.03 1.82; O 0.21 -2.71 -1.52; H 2.04 -0.42 -2.67; O 1.99 -2.78 0.44; C 2.24 -0.86 2.50; H -0.31 3.45 0.70; O -2.81 -0.95 1.96; O -1.98 -1.65 -2.55; H 3.44 -0.47 -1.57; O -3.53 -1.38 -0.46; O -1.54 0.83 3.40; C -1.55 2.77 -2.23; Si 1.50 -3.50 -0.91; Si -1.18 -3.03 -2.31"}}, "cell 3": {"energy_above_the_free_gas_eV": {"r²SCAN+rVV10": -0.3, "rev-vdW-DF2": -0.26, "PBE0-D3(BJ)": -0.25, "r²SCAN": -0.11}, "r²SCAN+rVV10": {"zero-point_energy_above_the_free_gas's_eV": 0.02, "gas's_wavenumbers_per_cm": [50, 60, 70, 80, 110, 1980], "gas's_bonds_Å": [1.166], "nearest_contacts_Å": "O···H 2.79, O···H 2.79, O···H 3.02, O···H 3.09, N···O 3.11, N···O 3.18", "gas's_Bader_charge": -0.01, "gas's_share_of_its_free_spin": 0.99, "from_its_centre_to_the_untouched_film's_nearest_atom_Å": 2.87, "film's_largest_move_Å": "H 0.13", "film's_strain_energy_eV": 0.0, "film's_bonds_changed": "none", "gas's_atoms_from_its_centre_Å": "N 0.23 0.57 -0.09; O -0.20 -0.50 0.08", "film's_atoms_within_4_Å_of_that_centre": "H 1.45 -1.68 1.99; H 2.72 -1.16 0.86; O -2.64 1.21 1.28; H -2.55 -1.88 0.67; O -0.52 1.79 2.67; H -1.20 -1.22 2.84; O 2.26 0.15 -2.54; C 2.51 -1.40 1.91; O 2.05 1.35 2.66; H 0.37 -3.66 -0.01; O 1.38 2.59 -2.25; Si -1.98 2.32 2.26; H 0.21 -0.71 3.77; Si 2.71 1.67 -2.20; O 3.37 1.82 -0.72; Si -3.83 0.22 0.79; H -2.39 2.42 -1.98; O 0.20 3.93 -0.18; C -3.48 -1.55 1.13"}}, "cell 4": {"energy_above_the_free_gas_eV": {"r²SCAN+rVV10": -0.31, "rev-vdW-DF2": -0.27, "PBE0-D3(BJ)": -0.24, "r²SCAN": -0.11}, "r²SCAN+rVV10": {"zero-point_energy_above_the_free_gas's_eV": 0.02, "gas's_wavenumbers_per_cm": ["soft", 50, 80, 90, 130, 1980], "gas's_bonds_Å": [1.165], "nearest_contacts_Å": "O···H 2.68, N···O 2.96, N···O 3.06, N···O 3.13, N···H 3.25, O···O 3.32", "gas's_Bader_charge": -0.02, "gas's_share_of_its_free_spin": 0.97, "from_its_centre_to_the_untouched_film's_nearest_atom_Å": 2.65, "film's_largest_move_Å": "H 0.08", "film's_strain_energy_eV": 0.01, "film's_bonds_changed": "none", "gas's_atoms_from_its_centre_Å": "N 0.23 0.56 -0.13; O -0.20 -0.49 0.12", "film's_atoms_within_4_Å_of_that_centre": "H -1.05 0.53 2.45; O 0.79 -0.89 -2.85; O -0.31 1.45 -2.91; O 1.90 1.44 2.28; O -2.38 -0.60 -2.39; O 3.36 -0.29 0.89; H 2.28 -2.36 -1.19; H -2.67 1.10 2.02; C -1.92 1.09 2.81; O -2.63 1.86 -1.64; Si 0.94 0.62 -3.49; H 2.76 1.37 -2.02; Si 3.23 1.25 1.35; O 3.10 2.28 0.08; H 3.12 -1.10 -2.10; Si -3.45 0.47 -1.81; Si -1.55 2.43 -2.72"}}, "cell 5": {"energy_above_the_free_gas_eV": {"r²SCAN+rVV10": -0.29, "rev-vdW-DF2": -0.23, "PBE0-D3(BJ)": -0.19, "r²SCAN": -0.07}, "r²SCAN+rVV10": {"zero-point_energy_above_the_free_gas's_eV": 0.03, "gas's_wavenumbers_per_cm": [50, 100, 100, 130, 150, 1970], "gas's_bonds_Å": [1.167], "nearest_contacts_Å": "O···H 2.57, N···O 2.79, N···H 2.83, O···H 2.90, N···O 2.98, N···H 3.10", "gas's_Bader_charge": -0.02, "gas's_share_of_its_free_spin": 0.97, "from_its_centre_to_the_untouched_film's_nearest_atom_Å": 2.2, "film's_largest_move_Å": "H 0.47", "film's_strain_energy_eV": 0.03, "film's_bonds_changed": "none", "gas's_atoms_from_its_centre_Å": "N 0.50 0.29 -0.23; O -0.44 -0.25 0.20", "film's_atoms_within_4_Å_of_that_centre": "H -0.54 -1.33 -2.13; H 0.78 1.14 2.46; O -0.54 2.87 -0.18; H 0.99 -0.61 2.69; O 2.32 -2.05 0.06; C 1.46 0.37 2.85; H 2.37 0.40 2.25; O -1.31 1.75 -2.46; O 0.03 -3.30 -0.21; C -0.85 -1.04 -3.13; Si -0.60 3.05 -1.82; Si 1.51 -3.39 0.45; Si -1.94 0.44 -3.17; O -3.13 0.07 2.08; H 1.74 2.50 -2.21; H 2.21 -0.38 -3.04; O -2.55 -2.80 -0.42; H 0.04 -0.88 -3.75; O -2.28 2.54 1.83; O 3.86 -0.04 -0.55; O -3.65 1.45 -0.12; Si -1.33 3.58 1.05"}}}, "notes_on_the_results": {"doubts": ["In cell 5, 1 of r²SCAN+rVV10's relaxations to a site didn't converge, so a lower site may have been missed."]}, "run_times": ["r²SCAN+rVV10 relaxation and vibrations of the free gas, in VASP (2 atoms): 623 s on 16 vCPUs (Intel Xeon).", "single points in r²SCAN+rVV10, then rev-vdW-DF2, then r²SCAN, then PBE0-D3(BJ), in VASP, 16 runs (2 to 127 atoms): 379 to 4,456 s each on 16 vCPUs (AMD EPYC, Intel Xeon).", "r²SCAN+rVV10 relaxation of the film alone, in VASP, 10 runs (125 atoms): 247 to 1,091 s each on 16 vCPUs (AMD EPYC, Intel Xeon).", "the search for sites and paths with the learned potential PET-MAD-S 1.6, 5 runs (127 atoms): 3,597 to 7,619 s each on 16 vCPUs (AMD EPYC).", "r²SCAN+rVV10 relaxation of the gas at a site, in VASP, 40 runs (127 atoms): 386 to 2,652 s each on 16 vCPUs (AMD EPYC, Intel Xeon).", "r²SCAN+rVV10 search for the saddle at a top, in VASP, 67 runs (127 atoms): 1,020 to 6,939 s each on 16 vCPUs (AMD EPYC, Intel Xeon).", "r²SCAN+rVV10 relaxations from both sides of the highest top, in VASP, 7 runs (127 atoms): 1,689 to 9,422 s each on 16 vCPUs (AMD EPYC).", "single points in r²SCAN+rVV10, in VASP, 10 runs (125 atoms): 238 to 532 s each on 16 vCPUs (AMD EPYC, Intel Xeon).", "r²SCAN+rVV10 vibrations of the gas in the held film, in VASP, 10 runs (127 atoms): 1,119 to 3,698 s each on 16 vCPUs (AMD EPYC, Intel Xeon)."]}